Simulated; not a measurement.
{"formula": "IrAuZn2", "space_group": "Cmmm", "property": "orbital make-up of the electronic states", "method": {"name": "r²SCAN, with Löwdin's projections of the states", "program": "our DFT code", "known_error": "In our tests on 61 crystals, our DFT code and VASP agreed within 0.05 eV on a centre and 1 point on a share nine times in ten, but another choice of orbitals often changes a share by 10 to 60% of itself, and typically moves a centre by 0.1 eV, or by 0.3 for an early metal's d and 0.7 for a metal's p."}, "notes": ["Our DFT code projects the states on free atoms' orbitals, made orthogonal by Löwdin's method, and our own script averages over energy, so counts and shares are approximate.", "A shell's centre is the mean energy of the middle 80% of its filled states, over all its element's atoms, and its marks are the means around their 10% and 90% points. Its count includes its share of the bonds, so a formally empty shell has one too.", "In our tests against measurement (in arXiv:1505.05245 and arXiv:2007.11150), r²SCAN put the d states of Zn and Cd 1.6 to 3.2 eV too high.", "Energies are from the Fermi level, and states are counted down to −12 eV, or −17 for Zn 3d. A shell may have gaps between its marks, so its centre is a mean and needn't be a level. Weight in a distant band can pull a mark far out, and the centre too.", "Densities of states are of both spins, and are converged to about 5%, except beside narrow peaks and in dips. Those at the Fermi level are averaged over about 0.1 eV, so beside a steep edge they take in its tail.", "These states are calculated without spin–orbit coupling, which would split Au 5d and Ir 5d."], "caution": "Some of these results are doubtful; see the notes after them.", "values": {"filled_shells": {"Ir 5d": {"electrons_per_atom": 8.5, "centre_eV": -2.38, "lower_mark_eV": -5.6, "upper_mark_eV": -0.9}, "Au 5d": {"electrons_per_atom": 9.8, "centre_eV": -5.32, "lower_mark_eV": -7.5, "upper_mark_eV": -3.1}, "Zn 3d": {"electrons_per_atom": 10.0, "centre_eV": -7.46, "lower_mark_eV": -8.0, "upper_mark_eV": -6.3}}, "states_at_the_fermi_level_per_eV_per_atom": 0.21, "mean_states_per_eV_per_atom_in_ranges_from_the_fermi_level": {"−1.5 to 0 eV": 0.54, "−0.3 to 0 eV": 0.23, "0 to 0.3 eV": 0.21, "0 to 1.5 eV": 0.27}, "shares_at_the_fermi_level_percent": {"Ir 5d": 42, "Au 5d": 4, "Zn 3d": 2, "the rest": 51}, "states_at_the_fermi_level_per_eV_per_atom_of_its_element": {"Ir 5d": 0.36, "Au 5d": 0.033, "Zn 3d": 0.01}}, "structure": {"cell": {"a": 5.714, "b": 6.715, "c": 3.012}, "sites": [["Ir", "2a", 0, 0, 0], ["Au", "2b", 0.5, 0, 0], ["Zn", "4f", 0.25, 0.25, 0.5]], "relaxed_in": "r²SCAN", "starting_structure": "a calculated one from the Alexandria database"}, "ground_state": {"method": "r²SCAN", "program": "our DFT code", "energy_above_hull_meV_per_atom": 3, "magnetic_order": "none"}, "notes_on_the_results": {"notes": ["Within 1.5 eV of the Fermi level the density of states, per eV and atom and averaged over about 0.1 eV, is highest (0.85) at −1.40 eV. Within 1.5 eV of the Fermi level it is lowest (0.21) at +0.20 eV.", "The rest of the states lies in shells that aren't named, such as most elements' outer s, or in no orbital, as between the atoms. At the Fermi level it is so large that the named shells are a poor description. Most metals' empty p shells aren't projected on, so their neighbours' counts and shares take in part of that weight."]}, "run_times": {"this_property": ["Our DFT code, r²SCAN single point with density of states (4 atoms, 768 k-points, 4,950-point k-mesh for the density of states): 30 s on 4 vCPUs (AMD EPYC)."]}}